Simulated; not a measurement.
{"formula": "Tl2GeCl4", "space_group": "I4/mmm", "property": "orbital make-up of the electronic states", "method": {"name": "r²SCAN+rVV10, with Löwdin's projections of the states", "program": "our DFT code", "known_error": "In our tests on 61 crystals, our DFT code and VASP agreed within 0.05 eV on a centre and 1 point on a share nine times in ten, but another choice of orbitals often changes a share by 10 to 60% of itself, and typically moves a centre by 0.1 eV, or by 0.3 for an early metal's d and 0.7 for a metal's p."}, "notes": ["Our DFT code projects the states on free atoms' orbitals, made orthogonal by Löwdin's method, and our own script averages over energy, so counts and shares are approximate.", "A shell's centre is the mean energy of the middle 80% of its filled states, over all its element's atoms, and its marks are the means around their 10% and 90% points. Its count includes its share of the bonds, so a formally empty shell has one too.", "Energies are from the valence-band top, and states are counted down to −17 eV. A shell may have gaps between its marks, so its centre is a mean and needn't be a level. Weight in a distant band can pull a mark far out, and the centre too.", "The shares of the highest filled and the lowest empty state are means over any states that are degenerate with them. Those within 0.3 eV can differ, since a flatter band nearby can outweigh that state.", "The rest of the states lies in shells that aren't named, such as most elements' outer s, or in no orbital, as between the atoms.", "These states are calculated without spin–orbit coupling, which would split Tl 6p.", "The remaining notes are on the crystal's structure and ground state.", "Without spin–orbit coupling, the gap in r²SCAN+rVV10 of a halide of Tl or Pb is typically about 10% too narrow."], "structure": {"cell": {"a": 5.12, "c": 15.768}, "sites": [["Tl", "4e", 0, 0, 0.3583], ["Ge", "2a", 0, 0, 0], ["Cl", "4c", 0, 0.5, 0], ["Cl", "4e", 0, 0, 0.1673]], "relaxed_in": "r²SCAN+rVV10", "starting_structure": "a calculated one from the Open Quantum Materials Database"}, "values": {"filled_shells": {"Tl 6s": {"electrons_per_atom": 2.0, "centre_eV": -5.14, "lower_mark_eV": -6.4, "upper_mark_eV": -2.7}, "Tl 6p": {"electrons_per_atom": 0.6, "centre_eV": null, "lower_mark_eV": null, "upper_mark_eV": -2.9}, "Ge 4s": {"electrons_per_atom": 1.9, "centre_eV": -6.8, "lower_mark_eV": -10.7, "upper_mark_eV": -1.2}, "Ge 4p": {"electrons_per_atom": 1.6, "centre_eV": null, "lower_mark_eV": null, "upper_mark_eV": -2.9}, "Cl 3p": {"electrons_per_atom": 5.4, "centre_eV": -3.82, "lower_mark_eV": -6.1, "upper_mark_eV": -2.6}}, "shares_within_0.3_eV_of_the_valence_band_top_percent": {"Cl 3p": 52, "Ge 4s": 37, "Ge 4p": 5, "Tl 6p": 2, "Tl 6s": 1, "the rest": 2}, "shares_within_0.3_eV_of_the_conduction_band_bottom_percent": {"Ge 4p": 79, "Cl 3p": 5, "Tl 6p": 1, "the rest": 15}, "shares_of_the_highest_filled_state_percent": {"Cl 3p": 56, "Ge 4s": 40, "Tl 6p": 2, "Tl 6s": 1, "the rest": 1}, "shares_of_the_lowest_empty_state_percent": {"Ge 4p": 83, "Cl 3p": 2, "Tl 6p": 1, "the rest": 14}}, "ground_state": {"method": "r²SCAN+rVV10", "program": "our DFT code", "energy_above_hull_meV_per_atom": 64, "magnetic_order": "none"}, "notes_on_the_results": {"notes": ["Part of Tl 6p lies far down, among the s bands, which pull its lower mark down to −16.2 eV, and can pull its centre too, which comes out at −6.09 eV, so neither is given as a value.", "Part of Ge 4p lies far down, among the s bands, which pull its lower mark down to −16.4 eV, and can pull its centre too, which comes out at −6.92 eV, so neither is given as a value."]}, "run_times": {"this_property": ["Our DFT code, r²SCAN+rVV10 single point with density of states (7 atoms, 5×5×5 k-mesh, 12×12×12 k-mesh for the density of states): 6 s on 16 vCPUs (AMD EPYC)."]}}